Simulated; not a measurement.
{"property": "capture of carriers at a defect's level", "host": "α-quartz SiO₂", "formula": "SiO2", "space_group": "P3_221", "defect": "S on a site of O next to an interstitial F", "symbol": "S_O–F_i", "level": "(+3/+2)", "method": "Every value is calculated by DFT, and not measured, in our plane-wave PAW DFT code. Each is under its method's name: the screened hybrid HSE06; DD-r²SCAN, which is r²SCAN with a share of 1/ε∞ = 0.417 of unscreened exact exchange; the middle-range hybrid HISS; or plain r²SCAN, whose gap is too narrow. The cell has 144 sites, on r²SCAN's lattice, with one mean-value k-point and smooth cutoffs centred on 510 eV (HSE06 and HISS) and 570 eV (DD-r²SCAN and r²SCAN). Each charge's start came from a search of many sites, shapes and spins in r²SCAN and HSE06, on an earlier build. HSE06 relaxed those starts. To find two states that a downhill path joins, one charge's structure is then given the other charge and relaxed. Each method relaxed both states at those spins, and followed each along the line through the minima, with closed shells kept unpolarised. Lower electronic states were searched for at both minima's structures, and not at the other points. The points take a looser SCF tolerance than the default, which moved a test's energy by under 0.2 meV. Where the carrier leaves its orbital on the defect, the difference of the two curves is extended as a straight line. Levels have Kumagai and Oba's correction (Phys. Rev. B 89, 195205), and count from that method's own band edges. The ions beyond the cell are added, as a second vibration that a point charge displaces, to the relaxation energies, Huang–Rhys factors, light, barriers and cross-sections. Cross-sections follow Alkauskas, Yan and Van de Walle (Phys. Rev. B 90, 075202), on each method's anharmonic curves. All take HSE06's electron–phonon coupling with the bands within 26 meV of the edge, uncorrected for the cell's charge, and a point charge's Sommerfeld factor at HSE06's harmonic mean mass. That analysis is by our own code. There is no spin–orbit coupling, dispersion term, vibrational entropy or narrowing of the gap by vibrations.", "lab_check": {"result": "This kind missed most of the marks that were set before it was compared with measurements. Only its levels passed. The figures are HSE06's, mostly for Si, Ge and GaN, and no gate oxide or silicon nitride was checked.", "levels": "Passed in HSE06 and DD-r²SCAN, and missed in the other two. 55 of 57 were found, and missed by 0.13 eV on average (10% of the gap), and by up to 0.67. DD-r²SCAN's missed by 0.13, HISS's by 0.18 and r²SCAN's by 0.28. Differences within a host missed by 0.14 eV, which is 90% of their mean size, though those over 0.2 eV had the right sign in 93% of pairs. The only three in oxides (Ga₂O₃ and ZnO) were all about 0.4 eV too shallow (34 to 71% of their depth). HSE06's gaps of GaN and AlN are 8% too narrow, and the other hybrids' 5 to 16% too wide. Oxides' gaps may be further off.", "relaxation_energies": "Missed. 20 were too large by 0.17 eV on average (53% of the measured mean), as an offset and not a factor, and the other hybrids' were larger still. In GaN about 0.07 eV of that comes from how the measured ones are defined. Changes within a host were good to 28%, and those over 0.1 eV had the right sign in 96% of pairs. Ten phonon energies were 37% too low, largely as they leave out the ions beyond the cell.", "light": "Missed. All 16 energies were too low, by 0.45 eV on average (17%; DD-r²SCAN's missed by 12% and HISS's by 11%) and by up to 1.3 in ZnO, though changes over 0.2 eV within a host all had the right sign. Ten widths in GaN were within 11% on average, but their order was unreliable.", "cross_sections": "Missed badly. 30 of 44 got a value. The 16 that release under three times their relaxation energy were off by a median factor of 10, and by up to 10⁵. The other 14 were off by a median factor of about 6,000, and by up to 10¹⁰ or more, nearly all too low, as were all 7 at attractive centres.", "barriers": "Missed. The cross-sections' own had a value for only 11, which missed by 0.02 eV on average, or as much as their size. Of the 16 classical barriers on the curves, 8 were under 0.1 eV, and the rest were 0.12 to 2.3 eV. So a high barrier or a small cross-section here doesn't show that the real capture is slow."}, "known_error": "A random sample, of 69 levels of 25 defects, was repeated in HSE06 in a cell about twice as large, at one k-point. In gaps over 2 eV the levels moved by 0.3% of the gap on average, the relaxation energies by 1.5% of their mean and the barriers by 5% of theirs. In narrower gaps those were 1.3%, 7% and 27%, the last mostly in a few cases. Cross-sections typically moved under twofold, but at worst by over 10⁵ (in Ge). By the later, fuller set of those repeats, about one in nine distances between the minima, and one in seven Huang–Rhys factors, moved by 10% or more. Searching 26 crossings in all coordinates changed their barriers by about 20% of their mean, and lowered 5 by over 0.1 eV. In a small cell, VASP's HSE06 repeated 172 sums of the two relaxation energies to 0.3% of their mean in the wider gaps, and to 0.5% in the narrower. In one more it ended in another electronic state, and was 55% higher. A barrier that rests on an extended curve is rough. Searching 61 defects again, with three times the random moves, found a lower state at 7 of their 183 stable charges (4%).", "definitions": "Q is the mass-weighted distance along the straight line from the higher charge's minimum (x = 0) to the lower's (x = 1). A charge's relaxation energy is its energy at the other's structure above its own minimum. Its phonon energy is from the cell's curvature along Q about that minimum, and its Huang–Rhys factor counts the phonons in its relaxation. A barrier on the curves is the least classical energy at which the two states meet, with the carrier at its band's edge. Tunnelling or a crossing off the line can make a real activation energy far lower, and a repulsive centre's field adds to it. Marcus's is (released − λ)²/4λ, for the mean relaxation energy λ, where the two are within twofold. A capture is inverted if it releases more than the final charge's relaxation energy. Light's energies are vertical ones, between the level and that band's edge. They're given where they lie in the gap and both charges keep the carrier on the defect, and don't show that it glows. A width is at half height, for a Gaussian. It takes one vibration along the line for all those in the cell, and so is narrower than they would give wherever soft and stiff ones both take part. A cross-section is for direct capture by many phonons alone, into one final structure, and is the coefficient over √(3kT/m), with the density-of-states mass. It leaves out capture through excited or hydrogen-like states, other vibrations, Auger capture and light, so a real one can be far larger. The carrier is taken to be in its band, though many oxides trap holes by themselves. A host's atom between the sites, with an empty site beside it, has sometimes just swung aside by about 1 Å, with its bonds whole. A small v is a vacancy.", "notes_with_values_in_HSE06_unless_they_name_another_method": ["Some of these results are doubtful; see the notes after them."], "band_gap_eV": {"HSE06": 7.82, "DD-r²SCAN": 10.58, "HISS": 8.97, "r²SCAN": 6.61}, "level_above_valence_band_eV": {"HSE06": -0.63, "DD-r²SCAN": 1.57, "HISS": -0.09, "r²SCAN": -1.58}, "distance_between_the_minima_u½Å": {"HSE06": 11.31, "DD-r²SCAN": 10.57, "HISS": 11.74, "r²SCAN": 11.53}, "longest_move_of_an_atom_Å": {"HSE06": 1.23, "DD-r²SCAN": 1.28, "HISS": 1.23, "r²SCAN": 1.27}, "part_of_each_relaxation_energy_from_ions_beyond_the_cell_eV": 0.33, "states": [{"charge": 3, "net_spin_μB": 0, "structure_in_HSE06": "One F lies 0.80 Å from a 2-fold site of O, with 2 Si at 1.69 to 1.85 Å. One S lies between the sites, with 2 O at 1.65 to 1.74 Å and 2 Si at 2.59 Å. Those two atoms are 2.50 Å apart.", "relaxation_is_a_rough_one_from_an_extended_curve_in": "r²SCAN", "relaxation_energy_eV": {"HSE06": 0.9, "DD-r²SCAN": 2.15, "HISS": 1.2, "r²SCAN": 0.65}, "phonon_energy_meV": {"HSE06": 27, "DD-r²SCAN": 31, "HISS": 28, "r²SCAN": 26}, "Huang_Rhys_factor": {"HSE06": 24.0, "DD-r²SCAN": 61.0, "HISS": 34.0, "r²SCAN": 15.0}}, {"charge": 2, "net_spin_μB": 1, "structure_in_HSE06": "One F lies on a 2-fold site of O, with 2 Si at 1.74 to 1.79 Å. One S lies between the sites, with 1 O at 1.69 Å. Those two atoms are 3.05 Å apart.", "relaxation_energy_eV": {"HSE06": 4.24, "DD-r²SCAN": 3.54, "HISS": 4.61, "r²SCAN": 3.97}, "phonon_energy_meV": {"HSE06": 22, "DD-r²SCAN": 24, "HISS": 22, "r²SCAN": 21}, "Huang_Rhys_factor": {"HSE06": 180.0, "DD-r²SCAN": 140.0, "HISS": 200.0, "r²SCAN": 180.0}}], "electron_capture": {"reaction": "S_O–F_i(+3) + e⁻ → S_O–F_i(+2)", "centre": "attractive", "energy_released_eV": {"HSE06": 8.45, "DD-r²SCAN": 9.01, "HISS": 9.06, "r²SCAN": 8.19}, "barrier_rests_on_an_extended_curve_in": "HSE06, HISS and r²SCAN", "barrier_on_the_curves_eV": {"HSE06": "over 2.5", "DD-r²SCAN": "not found, as the level stops moving", "HISS": "over 2.5", "r²SCAN": "over 2.5"}, "Marcus's_barrier_eV": {"DD-r²SCAN": "over 2.5"}, "emitted_light_eV": {"HSE06": 4.21, "DD-r²SCAN": 5.47, "HISS": 4.45, "r²SCAN": 4.22}, "its_width_at_0_K_eV": {"HSE06": 0.61, "DD-r²SCAN": 0.52, "HISS": 0.63, "r²SCAN": 0.59}, "doubts_on_the_cross_section": "An attractive centre often captures much faster through its hydrogen-like states.", "direct_multiphonon_cross_section_at_300_K_cm²": {"HSE06": "under 1e-24", "HISS": "under 1e-24", "r²SCAN": "under 1e-24"}, "in_HSE06": {"coupling_eV_per_u½Å": 0.044, "coupling_taken_at": "S_O–F_i(+2)", "Sommerfeld_factor_at_300_K": 76.0}}, "hole_capture": {"reaction": "S_O–F_i(+2) + h⁺ → S_O–F_i(+3)", "centre": "repulsive", "energy_released_eV": {"HSE06": -0.63, "DD-r²SCAN": 1.57, "HISS": -0.09, "r²SCAN": -1.58}, "Marcus's_barrier_eV": {"DD-r²SCAN": 0.14}, "absorbed_light_that_frees_the_carrier_eV": {"HSE06": 3.61, "DD-r²SCAN": 5.11, "HISS": 4.53, "r²SCAN": 2.39}, "doubts_on_the_cross_section": "The coupling along the line is very weak, as it is where symmetry forbids it, so other vibrations, or a band just past the edge, may carry the capture. In HSE06 and HISS the curves cross close to the minimum at which the coupling was taken, where a coupling that is linear in the move vanishes, so the cross-section may be off tenfold or more, mostly by being too small. A point charge overstates the repulsion of so heavy or weakly screened a carrier.", "direct_multiphonon_cross_section_at_300_K_cm²": {"HSE06": "under 1e-24", "HISS": "under 1e-24", "r²SCAN": "under 1e-24"}, "in_HSE06": {"coupling_eV_per_u½Å": 0.0029, "coupling_taken_at": "S_O–F_i(+2)", "Sommerfeld_factor_at_300_K": 9.7e-17}}, "agreement_between_methods": {"the_level_lies": {"outside the gap": "HSE06, HISS and r²SCAN", "in the gap's lower half": "DD-r²SCAN"}, "the_lower_barrier_on_the_curves_is": {"the hole's": "HSE06, HISS and r²SCAN"}, "the_electron's_capture_is": {"inverted": "HSE06, DD-r²SCAN, HISS and r²SCAN"}, "the_hole's_capture_is": {"not inverted": "HSE06, DD-r²SCAN, HISS and r²SCAN"}, "range_of_λ_among_the_hybrids_as_percent_of_its_mean": 12}, "atoms_in_HSE06": {"orbital_that_takes_the_carrier": "By Löwdin's projections at x = 0.5 and one k-point, which can make like atoms differ, it has 69% on S1 (mostly p), 11% on O1 (mostly p) and 7% on O2 (mostly p), and 1% on the half of the atoms that is furthest from the defect.", "bonds_and_near_distances_that_change_most_Å_from_+3_to_+2": ["O2–S1 1.744 → 2.407", "Si1–S1 2.587 → 2.893", "Si4–O2 1.867 → 1.666", "Si3–S1 2.587 → 2.778", "O2–Si1 1.733 → 1.600", "Si3–O1 1.874 → 1.756"], "columns": "atom | place at x = 0, in Å from the defect's middle | move to x = 1, in Å | moments at x = 0 and 1, in μB | Bader charges likewise", "nearest_atoms": ["F1 | 0.67 0.05 1.05 | -0.43 0.02 -0.37 | 0.00 0.01 | -0.90 -0.90", "S1 | -0.67 -0.05 -1.05 | 0.04 -0.51 -1.12 | 0.00 0.70 | 1.13 0.55", "O1 | -1.11 0.42 -2.58 | -0.10 0.49 -0.21 | 0.00 0.10 | -1.43 -1.49", "Si1 | 1.53 -0.93 -0.01 | -0.25 -0.16 -0.05 | 0.00 0.02 | 3.34 3.35", "O2 | 0.23 -1.55 -0.98 | 0.13 -0.67 0.25 | 0.00 0.01 | -1.42 -1.64", "Si2 | 0.15 1.58 1.96 | -0.04 -0.16 -0.12 | 0.00 0.00 | 3.33 3.34", "Si3 | -2.77 1.10 -2.02 | 0.06 0.16 0.08 | 0.00 0.01 | 3.32 3.34", "O3 | -1.01 -2.59 -3.00 | 0.02 -0.29 0.09 | 0.00 0.08 | -1.67 -1.63", "Si4 | 0.06 -3.12 -1.97 | 0.10 -0.28 0.08 | 0.00 0.01 | 3.33 3.35"]}, "curves_in_HSE06": {"columns": "x | Q in u½Å | the cell's energy in eV above its own minimum, of S_O–F_i(+3) | of S_O–F_i(+2). Brackets mark a point that the curve leaves out, as one charge's electrons are changing their state there or before it, and a dash one that wasn't obtained.", "points": ["-0.44 | -4.96 | 2.600 | –", "-0.32 | -3.67 | 1.402 | –", "-0.22 | -2.45 | 0.610 | (4.791)", "-0.12 | -1.31 | 0.169 | (4.667)", "0.00 | 0.00 | 0.000 | 3.908", "0.10 | 1.13 | 0.109 | 3.288", "0.20 | 2.26 | 0.392 | 2.741", "0.30 | 3.39 | 0.757 | 2.280", "0.40 | 4.52 | 1.098 | 1.887", "0.50 | 5.65 | 1.251 | 1.514", "0.60 | 6.79 | 1.131 | 1.095", "0.70 | 7.92 | 0.893 | 0.651", "0.80 | 9.05 | 0.669 | 0.295", "0.90 | 10.18 | 0.545 | 0.074", "1.00 | 11.31 | 0.570 | 0.000", "1.14 | 12.86 | 0.875 | 0.137", "1.29 | 14.58 | 1.518 | 0.593", "1.45 | 16.36 | (2.411) | 1.393", "1.62 | 18.27 | – | 2.558"]}, "host_crystal": {"primitive_cell_Å": ["4.9192 0.0000 0.0000", "-2.4596 4.2602 0.0000", "0.0000 0.0000 5.4160"], "supercell_matrix": [[-2, 1, 0], [-2, -3, 0], [2, 1, 2]], "nearest_image_Å": 13, "means_over_directions_in_r²SCAN": {"optical_permittivity": 2.4, "static_permittivity": 4.5, "mean_longitudinal_optical_phonon_meV": 124}, "masses_of_one_band_and_valley_in_HSE06": {"electron": {"density_of_states": 0.49, "harmonic_mean": 0.49}, "hole": {"density_of_states": 4.2, "harmonic_mean": 3.0}}}, "notes_on_the_results": {"notes_with_values_in_HSE06_unless_they_name_another_method": ["In S_O–F_i(+3), S has left its site.", "The search for starts, in HSE06 or r²SCAN, met a state well under its own lowest S_O–F_i(+3), at this charge or another, in which the host had rearranged further or another defect had formed. That state wasn't taken as a start.", "At the other charge's structure S_O–F_i(+3) has a lower electronic state than the one whose values are given: by 0.42 eV in HSE06 (net spin 2 μB), 0.79 eV in DD-r²SCAN (net spin 2 μB) and 0.59 eV in HISS (net spin 2 μB).", "In S_O–F_i(+2), S has left its site.", "The search for starts, in HSE06 or r²SCAN, met a state well under its own lowest S_O–F_i(+2), at this charge or another, in which the host had rearranged further or another defect had formed. That state wasn't taken as a start.", "In S_O–F_i(+2) the parts have moved apart.", "In HSE06, DD-r²SCAN, HISS and r²SCAN the charge correction of S_O–F_i(+3) is large or fits poorly, so the level is less sure.", "In HSE06, HISS and r²SCAN the level lies outside the gap, so one of the two charges would give up its carrier to a band.", "In HSE06, DD-r²SCAN, HISS and r²SCAN a curve has a hump between the minima, so the straight line is a poor path, and its barriers, phonon energies and cross-sections may be far off.", "In DD-r²SCAN an atom ended over 0.25 Å from its start, so the values are for another structure than HSE06's.", "In DD-r²SCAN the level stops moving along the line before it reaches the conduction band. An excited state, which an extended curve may follow, or other motions could still take it there, so this doesn't show that electrons are captured slowly.", "A level that involves a strongly relaxed state can depend on the cell. "]}, "run_times": ["HSE06 relaxation and search for lower electronic states in our DFT code, 3 runs (145 atoms): 20 to 41 s each on one H100.", "HSE06 in our DFT code: both charges' relaxations, the points of both curves, and the searches for lower electronic states (145 atoms): 196 s on one H100.", "HSE06 relaxation of the perfect supercell, and band edges in the primitive cell, in our DFT code (144 atoms): 15 s on one H200.", "HSE06 electron–phonon couplings with the band edges in our DFT code (145 atoms): 113 s on one H100.", "DD-r²SCAN in our DFT code: both charges' relaxations, the points of both curves, and the searches for lower electronic states (145 atoms): 467 s on one H100.", "DD-r²SCAN relaxation of the perfect supercell, and band edges in the primitive cell, in our DFT code (144 atoms): 16 s on one H200.", "HISS in our DFT code: both charges' relaxations, the points of both curves, and the searches for lower electronic states (145 atoms): 318 s on one H100.", "HISS relaxation of the perfect supercell, and band edges in the primitive cell, in our DFT code (144 atoms): 24 s on one H200.", "r²SCAN in our DFT code: both charges' relaxations, the points of both curves, and the searches for lower electronic states (145 atoms): 1,100 s on 32 vCPUs (AMD EPYC 9755).", "r²SCAN relaxation of the perfect supercell, and band edges in the primitive cell, in our DFT code (144 atoms): 10 s on 32 vCPUs (AMD EPYC)."]}